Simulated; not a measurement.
{"formula": "Ta2FeGa3", "space_group": "P6_3/mmc", "property": "optical response and colour of a metal", "method": {"name": "r²SCAN", "program": "dft", "known_error": "In our tests on 21 metals, its reflectance near 633 nm missed the measured one by 4 percentage points in the median, but by 19 to 28 in copper, TiN and AuAl₂, and in an earlier test by 38 in VN."}, "notes": ["The spectrum is that of independent particles, without local fields or spin–orbit coupling. The free electrons' damping isn't calculated, but taken as 0.1 eV. The transitions between bands are smeared by 0.1 eV, and their lifetimes, which would smooth peaks and dips, are left out.", "A reflectance is a flat surface's at normal incidence, and the colour is that of its mirror reflection in daylight. They and ε are means over polarisations. The film is free-standing and has that mean ε, and the sunlight is AM1.5G. The sphere is far smaller than the wavelength, and a value for a range is a mean over photon energy.", "These are the figures of the magnetic order that is given, and can change much with that order. The plasma energy and colour can be far off if the moments are false.", "The lowest plasmon is taken as the first energy at which ε₁ rises through zero with an ε₂ under 2, or under 5 if that zero is sharp. The strongest peak of energy loss can lie far higher. Over 8 eV ε₁ often grazes zero, so the plasmon can be many eV wide, and another zero could have counted. Its energy hasn't been tested against measurement.", "The remaining notes are on the crystal's structure and ground state.", "r²SCAN can give a metal moments that are too large, or that the real one lacks, and can choose the wrong order."], "values": {"unscreened_plasma_energy_of_free_electrons_eV": 2.6, "polarisation_of_plasmon_and_onset": "none, as they are those of the mean ε", "lowest_plasmon_eV": 18.46, "interband_onset_eV": null, "reflectance_percent": {"450 nm": 49, "550 nm": 49, "633 nm": 50, "650 nm": 50}, "permittivity_at_633_nm": {"ε1": 5.1, "ε2": 19}, "interband_ε2": {"0.5 eV": 67, "0.75 eV": 44, "1 eV": 36, "1.25 eV": 27, "1.5 eV": 29, "2 eV": 19, "3 eV": 17, "5 eV": 11}, "colour_CIELAB": {"L*": 75, "a*": 1, "b*": 0, "C*": 1}, "sunlight_absorbed_by_an_opaque_piece_percent": 46, "daylight_through_a_10_nm_film_percent": 24, "width_of_hyperbolic_range_eV": 0.0, "absorption_of_a_small_sphere_in_water_um2_per_um3": {"400 to 700 nm": 12, "700 to 1350 nm": 4.9}, "mean_interband_ε2_from_800_to_2500_nm": 38}, "structure": {"cell": {"a": 5.025, "c": 8.014}, "sites": [["Ta", "4f", "1/3", "2/3", 0.0643], ["Fe", "2a", 0, 0, 0], ["Ga", "6h", 0.8314, 0.6628, 0.25]], "relaxed_in": "r²SCAN", "starting_structure": "a calculated one from the Alexandria database"}, "ground_state": {"method": "r²SCAN", "program": "dft", "energy_above_hull_meV_per_atom": 0, "magnetic_order": "antiferromagnetic"}, "notes_on_the_results": {"notes": ["The mean ε₁ first rises through zero at 0.67 eV, but with an ε₂ of 50 that is too damped to count as a plasmon. The lowest zero that is sharp, or has little loss, is the plasmon at 18.46 eV.", "The mean ε₂ of the transitions between bands is already over 1 at 0.3 eV, the lowest energy that is looked at, so no onset is given. A clear window, in which it stays under 1 just above the plasmon, is looked for only where the plasmon lies under 5 eV.", "At 633 nm, depending on the polarisation, it reflects 48% across c and 53% along c, a contrast of 4 points by the unrounded values.", "The absorption of a small sphere of it in water has no strong, clear peak between 0.5 and 5 eV, but rises to 38 μm² per μm³ by 5 eV. The sphere's plasmon needs ε₁ near −3.5 and a small ε₂.", "From 0.43 eV to 1.18 eV, ε₁ is negative for one polarisation and positive for another, and that is the widest of several such stretches. But to count as hyperbolic it has to be larger in size than ε₂ in both, and no such range is 0.05 eV wide. Within that stretch it comes nearest at 0.64 eV, where ε is −9.8 + 58i across c and 15 + 45i along c."]}, "run_times": {"this_property": ["r²SCAN single point with independent-particle optics (12 atoms, 600 k-points, 166 bands, k·p interpolation between the k-points, spin-polarised): 85 s on 16 vCPUs (Intel Xeon)."]}}